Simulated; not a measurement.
{"formula": "Pt8As", "space_group": "I4/mmm", "property": "orbital make-up of the electronic states", "method": {"name": "r²SCAN, with Löwdin's projections of the states", "program": "our DFT code", "known_error": "In our tests on 61 crystals, our DFT code and VASP agreed within 0.05 eV on a centre and 1 point on a share nine times in ten, but another choice of orbitals often changes a share by 10 to 60% of itself, and typically moves a centre by 0.1 eV, or by 0.3 for an early metal's d and 0.7 for a metal's p."}, "notes": ["Our DFT code projects the states on free atoms' orbitals, made orthogonal by Löwdin's method, and our own script averages over energy, so counts and shares are approximate.", "A shell's centre is the mean energy of the middle 80% of its filled states, over all its element's atoms, and its marks are the means around their 10% and 90% points. Its count includes its share of the bonds, so a formally empty shell has one too.", "Energies are from the Fermi level, and states are counted down to −12 eV, or −17 for As 4s and As 4p. A shell may have gaps between its marks, so its centre is a mean and needn't be a level. Weight in a distant band can pull a mark far out, and the centre too.", "Densities of states are of both spins, and are converged to about 5%, except beside narrow peaks and in dips. Those at the Fermi level are averaged over about 0.1 eV, so beside a steep edge they take in its tail.", "The rest of the states lies in shells that aren't named, such as most elements' outer s, or in no orbital, as between the atoms. Most metals' empty p shells aren't projected on, so their neighbours' counts and shares take in part of that weight.", "These states are calculated without spin–orbit coupling, which would split Pt 5d."], "structure": {"cell": {"a": 8.39, "c": 3.936}, "sites": [["Pt", "8h", 0.3345, 0.3345, 0], ["Pt", "8i", 0.3317, 0, 0], ["As", "2a", 0, 0, 0]], "relaxed_in": "r²SCAN", "starting_structure": "a calculated one from the Alexandria database"}, "values": {"filled_shells": {"Pt 5d": {"electrons_per_atom": 8.9, "centre_eV": -3.34, "lower_mark_eV": -6.1, "upper_mark_eV": -0.7}, "As 4s": {"electrons_per_atom": 1.8, "centre_eV": -11.12, "lower_mark_eV": -13.2, "upper_mark_eV": -1.3}, "As 4p": {"electrons_per_atom": 3.1, "centre_eV": -5.68, "lower_mark_eV": -7.9, "upper_mark_eV": -2.2}}, "states_at_the_fermi_level_per_eV_per_atom": 1.03, "mean_states_per_eV_per_atom_in_ranges_from_the_fermi_level": {"−1.5 to 0 eV": 1.28, "−0.3 to 0 eV": 0.97, "0 to 0.3 eV": 0.85, "0 to 1.5 eV": 0.54}, "shares_at_the_fermi_level_percent": {"Pt 5d": 92, "As 4p": 2, "As 4s": 1, "the rest": 6}, "states_at_the_fermi_level_per_eV_per_atom_of_its_element": {"Pt 5d": 1.07, "As 4s": 0.065, "As 4p": 0.14}}, "ground_state": {"method": "r²SCAN", "program": "our DFT code", "energy_above_hull_meV_per_atom": 99, "magnetic_order": "none"}, "notes_on_the_results": {"notes": ["Within 1.5 eV of the Fermi level the density of states, per eV and atom and averaged over about 0.1 eV, is highest (1.78) at −0.75 eV. Within 1.5 eV of the Fermi level it is lowest (0.26) at the upper end of that range."]}, "run_times": {"this_property": ["Our DFT code, r²SCAN single point with density of states (9 atoms, 10×10×10 k-mesh, 18×18×18 k-mesh for the density of states): 59 s on 16 vCPUs (Intel Xeon)."]}}